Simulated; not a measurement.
{"formula": "TlCuPdCl5", "space_group": "C2/c", "property": "orbital make-up of the electronic states", "method": {"name": "r²SCAN+U+rVV10 (U = 3 eV on Cu), with Löwdin's projections of the states", "program": "our DFT code", "known_error": "In our tests on eleven compounds of Cr to Ni, VASP's U, which acts on other orbitals than our DFT code's, gave the d states 1 to 9 points more of the valence edge, in one made the lowest empty state another band's, and moved the d states' centre up by up to 0.4 eV and the anion's p down by up to 0.6 in the five where those were compared, while another choice of orbitals often changes a share by 10 to 60% of itself."}, "notes": ["Our DFT code projects the states on free atoms' orbitals, made orthogonal by Löwdin's method, and our own script averages over energy, so counts and shares are approximate.", "A shell's centre is the mean energy of the middle 80% of its filled states, over all its element's atoms, and its marks are the means around their 10% and 90% points. Its count includes its share of the bonds, so a formally empty shell has one too.", "Energies are from the Fermi level, and states are counted down to −12 eV, or −17 for Tl 6s, Tl 6p and Cl 3p. A shell may have gaps between its marks, so its centre is a mean and needn't be a level. Weight in a distant band can pull a mark far out, and the centre too.", "The U lowers the filled states of the shell that it acts on and raises the empty ones, so these figures depend on its size.", "Densities of states are of both spins, and are converged to about 5%, except beside narrow peaks and in dips. Those at the Fermi level are averaged over about 0.1 eV, so beside a steep edge they take in its tail.", "The rest of the states lies in shells that aren't named, such as most elements' outer s, or in no orbital, as between the atoms. Most metals' empty p shells aren't projected on, so their neighbours' counts and shares take in part of that weight.", "These states are calculated without spin–orbit coupling, which would split Tl 6p."], "caution": "The crystal's structure or ground state is in some doubt; see the notes after the results.", "structure": {"cell": {"a": 8.232, "b": 10.664, "c": 9.545, "beta": 111.82}, "sites": [["Tl", "4e", 0, 0.3423, 0.25], ["Cu", "4e", 0, 0.7027, 0.25], ["Pd", "4a", 0, 0, 0], ["Cl", "4e", 0, 0.0499, 0.25], ["Cl", "8f", 0.099, 0.206, 0.583], ["Cl", "8f", 0.206, 0.4221, 0.9326]], "relaxed_in": "r²SCAN+U+rVV10 (U = 3 eV on Cu)", "starting_structure": "a calculated one from the Alexandria database"}, "values": {"filled_shells": {"Tl 6s": {"electrons_per_atom": 2.0, "centre_eV": -3.69, "lower_mark_eV": -5.8, "upper_mark_eV": -0.9}, "Tl 6p": {"electrons_per_atom": 0.7, "centre_eV": null, "lower_mark_eV": null, "upper_mark_eV": -1.7}, "Cu 3d": {"electrons_per_atom": 9.7, "centre_eV": -2.23, "lower_mark_eV": -4.2, "upper_mark_eV": -1.1}, "Pd 4d": {"electrons_per_atom": 8.5, "centre_eV": -3.51, "lower_mark_eV": -5.7, "upper_mark_eV": -1.3}, "Cl 3p": {"electrons_per_atom": 5.4, "centre_eV": -3.41, "lower_mark_eV": -5.6, "upper_mark_eV": -1.3}}, "states_at_the_fermi_level_per_eV_per_atom": 0.18, "mean_states_per_eV_per_atom_in_ranges_from_the_fermi_level": {"−1.5 to 0 eV": 0.71, "−0.3 to 0 eV": 0.13, "0 to 0.3 eV": 0.34, "0 to 1.5 eV": 0.25}, "shares_at_the_fermi_level_percent": {"Cl 3p": 47, "Pd 4d": 41, "Cu 3d": 5, "Tl 6p": 1, "the rest": 7}, "states_at_the_fermi_level_per_eV_per_atom_of_its_element": {"Tl 6s": 0.003, "Tl 6p": 0.012, "Cu 3d": 0.069, "Pd 4d": 0.6, "Cl 3p": 0.14}}, "ground_state": {"method": "r²SCAN+U+rVV10", "program": "our DFT code", "energy_above_hull_meV_per_atom": 61, "magnetic_order": "none"}, "notes_on_the_results": {"notes": ["Part of Tl 6p lies far down, among the s bands, which pull its lower mark down to −16.0 eV, and can pull its centre too, which comes out at −6.07 eV, so neither is given as a value.", "Within 1.5 eV of the Fermi level the density of states, per eV and atom and averaged over about 0.1 eV, is highest (1.51) at −1.30 eV. Within 1.5 eV of the Fermi level it is lowest (0.000) at the upper end of that range.", "The remaining notes are on the crystal's structure and ground state.", "The crystal comes out as a metal with its U, which suits insulators: a U favours moments, and an order of charges or orbitals that would open a gap can be missed."]}, "run_times": {"this_property": ["Our DFT code, r²SCAN+U+rVV10 single point with density of states (16 atoms, 144 k-points, 968-point k-mesh for the density of states): 44 s on 16 vCPUs (AMD EPYC)."]}}